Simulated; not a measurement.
{"material": "amorphous SiO₂/largely crystalline HfO₂ with an oxide layer of V", "family": "dipole layers between amorphous silica and largely crystalline hafnia", "design": {"dopant": "V", "codopant": null, "share": 50}, "added_cations_1e14_per_cm2": {"V": 7.26}, "method": "Learned potentials made this structure. NEP89 quenched the two films, and PET-MAD relaxed them, and then, with every mass set to 25 u, melted the middle of the stack at 5000 K, held it at 3200 K for 4.5 ps, cooled it to 1400 K in 9 ps and then to 100 K, and relaxed it. r²SCAN at 500 eV (PAW, Γ point, dipole correction) then relaxed it for up to 12 steps, towards 0.12 eV/Å. Atoms tagged 0 stayed where the potentials put them, and those tagged 2 moved as one body. The undoped stacks' and crystalline oxides' values were calculated beforehand in the DFT code, with the same PAW files. A threshold shift is the vacuum step of a blank, which is the same stack with a layer of HfO₂, less this stack's.", "check_against_measurements": "This method missed its check: for six elements, differences between mean shifts were 0.32 V off, where 0.25 was allowed and predicting no change gives 0.44. That supports a large change's direction, and not its size. The other quantities are unchecked. No measured shift was compared for V.", "limits": "There is no silicon channel, gate metal or fixed charge, and the layer was put at the interface by hand. The potentials have no explicit long-range electrostatics. PET-MAD's energies favour large dipoles more than r²SCAN's do, so it probably exaggerates differences between layers. The slab's free faces can set its gap. The melt's height is fixed by an assumed volume for each oxide, which the added thickness mostly repeats.", "note": "This is one small glass. Its step scatters from glass to glass by 0.6 to 1.2 V, depending on the layer, so only the mean of many is a prediction. A state's shares are as the DFT code divides it among the atoms, and another division would give other shares.", "zero_of_the_shifts": "The blank only adds HfO₂ to HfO₂, which should shift nothing, yet its vacuum step lies 0.26 ± 0.05 V from that of the stack with no layer, for an unknown cause. So the zero of these shifts is unsure by about that much, and those from the blank were mostly more negative than the measured ones.", "threshold_shift_of_all_cells_V": {"mean": -0.254, "standard_error": 0.067, "cells": 125, "mean_from_the_stack_with_no_layer": 0.003}, "r2SCAN": {"vacuum_step_hafnia_less_silica_eV": -0.676, "slab_gap_eV": 1.709, "highest_filled_state_shares": {"O": 0.95, "Si": 0.0, "Hf": 0.05, "V": 0.0}, "lowest_empty_state_shares": {"O": 0.25, "Si": 0.0, "Hf": 0.01, "V": 0.73}, "threshold_shift_V": -0.469, "largest_force_left_eV_per_angstrom": 0.567, "dopants": {"V": {"effective_coordination_number": 3.88, "oxygen_bond_angstrom": 1.714, "share_of_its_oxygens_on_Si": 0.15, "share_of_its_oxygens_on_Hf": 0.59}}, "Si_O_Si_bridges": 45, "oxygens_on_one_Si": 6, "O_O_bonds": 0}, "structure_from_the_learned_potentials": {"cell_angstrom": [10.5, 10.5, 30.0], "elements": "O O O O O O O O O Si O O Si Si O Si Si Si O O O O O O O Si O O O O O Si O O O O O O O O O O Si Si Si O Si O O O Si O O O Si Si O O Si Si Si O Si O Si Si O O Si O Si Si O Hf O O Hf Hf Hf O O Hf Hf O O O O Hf O O O O Hf Hf Hf Hf Hf O O O O Hf Hf O O O Hf O Hf O O O Hf Hf O O Hf O O Hf O Hf O O O Hf Hf O O O O O O Hf O O O O O O O O O O O O O O O O O V O O V O O O V O O O O V V O V V V O O O", "tags": "0110111011010100010100100010011100100001110011011111110100010000010011112111221212211112112211111122211222221222112122222212122111112212221211111111111111111111111111111111", "positions_angstrom": [[2.528, 2.356, 7.752], [2.752, 8.239, 10.731], [8.938, 10.292, 10.528], [9.384, 2.866, 5.479], [4.963, 5.144, 16.694], [0.636, 3.839, 11.626], [6.998, 7.012, 12.737], [5.701, 1.542, 8.137], [4.172, 1.826, 10.256], [1.556, 7.555, 9.912], [9.777, 0.232, 5.748], [10.01, 5.99, 12.358], [1.121, 2.605, 8.526], [9.215, 0.298, 12.016], [4.651, 5.591, 5.209], [5.046, 5.304, 8.363], [5.757, 1.38, 6.524], [9.181, 8.985, 9.621], [10.267, 6.33, 7.564], [7.803, 0.88, 12.569], [6.161, 8.542, 7.866], [0.676, 4.146, 8.369], [6.063, 8.851, 17.296], [8.3, 8.687, 6.197], [2.06, 7.514, 8.35], [2.782, 2.344, 6.133], [3.746, 10.261, 11.92], [6.246, 7.569, 5.423], [6.214, 5.723, 7.331], [1.378, 6.046, 10.469], [0.075, 8.238, 10.045], [0.1, 5.249, 11.067], [2.756, 3.814, 5.445], [6.211, 10.37, 6.05], [6.734, 2.192, 10.532], [10.495, 1.789, 7.684], [9.468, 9.701, 8.203], [2.093, 6.323, 6.04], [4.251, 1.66, 5.911], [5.4, 8.853, 10.447], [1.231, 1.96, 9.975], [7.843, 8.008, 9.69], [6.706, 8.83, 6.369], [8.045, 3.649, 6.065], [4.102, 8.774, 11.433], [5.206, 1.776, 12.649], [3.29, 5.213, 6.028], [3.207, 9.078, 17.435], [10.381, 1.404, 12.148], [5.285, 6.562, 9.41], [3.884, 1.348, 11.783], [5.386, 3.968, 9.204], [1.574, 6.854, 13.853], [0.169, 1.96, 20.054], [1.117, 7.121, 7.078], [6.737, 1.997, 12.137], [1.428, 1.684, 5.484], [7.371, 4.934, 5.237], [9.78, 4.975, 8.33], [1.068, 2.301, 11.543], [6.162, 5.963, 5.726], [6.855, 2.518, 6.088], [9.676, 9.382, 6.632], [8.59, 4.231, 7.505], [10.389, 1.69, 6.052], [6.213, 7.943, 9.365], [3.717, 4.89, 7.558], [0.492, 8.458, 6.387], [0.045, 6.247, 13.856], [9.436, 5.169, 9.909], [5.486, 2.388, 9.489], [9.34, 8.992, 14.303], [3.442, 9.097, 24.791], [10.357, 4.044, 19.478], [2.017, 3.697, 19.358], [0.993, 7.551, 16.494], [1.693, 2.696, 24.361], [1.694, 7.946, 24.358], [9.518, 4.001, 16.2], [6.945, 6.656, 24.727], [1.499, 1.012, 16.593], [3.442, 5.282, 23.26], [5.193, 7.945, 24.359], [5.956, 3.34, 18.32], [9.689, 9.496, 12.826], [5.351, 5.186, 13.781], [6.704, 5.294, 21.035], [10.447, 0.032, 23.26], [10.083, 10.172, 21.09], [1.348, 8.201, 19.906], [10.441, 3.847, 24.784], [5.192, 9.412, 22.971], [1.388, 10.254, 20.056], [4.476, 7.367, 17.658], [5.181, 6.6, 20.595], [8.842, 1.473, 20.617], [9.943, 0.684, 16.807], [6.51, 8.144, 21.162], [10.444, 6.658, 24.727], [3.445, 1.407, 24.733], [1.694, 4.161, 22.969], [5.231, 9.879, 20.597], [10.36, 7.742, 18.273], [8.696, 9.416, 22.967], [1.696, 1.434, 22.779], [8.697, 6.687, 22.773], [8.693, 2.694, 24.354], [10.444, 9.099, 24.785], [7.19, 4.676, 19.19], [6.94, 3.845, 24.78], [5.19, 1.433, 22.773], [6.944, 1.406, 24.724], [8.414, 8.494, 21.004], [1.854, 6.278, 20.3], [5.193, 6.684, 22.776], [9.17, 2.192, 15.729], [5.192, 2.695, 24.354], [8.693, 4.164, 22.966], [8.699, 1.436, 22.771], [10.443, 5.281, 23.259], [1.696, 6.683, 22.776], [6.944, 0.029, 23.258], [7.206, 0.113, 21.168], [3.443, 3.848, 24.787], [0.269, 5.15, 21.08], [6.942, 5.281, 23.259], [3.443, 0.03, 23.264], [9.194, 7.198, 19.816], [7.894, 10.309, 16.643], [0.172, 9.838, 18.357], [3.353, 6.34, 18.857], [3.322, 10.282, 21.078], [1.696, 9.41, 22.967], [8.695, 7.948, 24.355], [2.487, 1.101, 18.93], [3.443, 6.656, 24.731], [10.444, 1.406, 24.731], [5.191, 4.162, 22.964], [0.662, 5.886, 18.643], [6.944, 9.097, 24.784], [0.342, 3.045, 17.574], [10.154, 9.856, 15.384], [7.738, 4.729, 15.273], [7.934, 9.255, 19.141], [9.607, 7.412, 14.429], [7.238, 3.343, 12.946], [5.687, 0.436, 18.93], [3.567, 7.008, 15.784], [7.737, 9.123, 14.558], [4.213, 0.684, 16.078], [0.02, 4.951, 14.813], [7.203, 10.448, 18.252], [4.467, 7.877, 12.766], [8.498, 3.416, 20.258], [2.14, 7.715, 15.286], [6.065, 6.281, 18.724], [6.183, 7.301, 15.307], [4.619, 8.337, 19.588], [7.316, 8.458, 16.16], [3.536, 5.572, 21.2], [2.496, 2.032, 12.273], [8.592, 7.712, 16.96], [3.316, 3.101, 17.106], [2.875, 10.366, 16.337], [2.023, 2.534, 18.153], [5.745, 2.928, 15.406], [5.712, 6.949, 13.633], [4.978, 3.558, 16.919], [6.533, 4.053, 14.355], [8.831, 4.687, 18.02], [8.407, 1.223, 18.58], [2.481, 9.385, 14.874]]}, "structure_after_r2SCAN": {"cell_angstrom": [10.5, 10.5, 30.0], "elements": "O O O O O O O O O Si O O Si Si O Si Si Si O O O O O O O Si O O O O O Si O O O O O O O O O O Si Si Si O Si O O O Si O O O Si Si O O Si Si Si O Si O Si Si O O Si O Si Si O Hf O O Hf Hf Hf O O Hf Hf O O O O Hf O O O O Hf Hf Hf Hf Hf O O O O Hf Hf O O O Hf O Hf O O O Hf Hf O O Hf O O Hf O Hf O O O Hf Hf O O O O O O Hf O O O O O O O O O O O O O O O O O V O O V O O O V O O O O V V O V V V O O O", "tags": "0110111011010100010100100010011100100001110011011111110100010000010011112111221212211112112211111122211222221222112122222212122111112212221211111111111111111111111111111111", "positions_angstrom": [[2.528, 2.356, 7.752], [2.679, 8.334, 10.683], [8.9, 10.356, 10.522], [9.384, 2.866, 5.479], [4.574, 5.651, 16.89], [0.526, 3.886, 11.673], [6.84, 7.211, 12.854], [5.701, 1.542, 8.137], [4.141, 1.872, 10.247], [1.506, 7.587, 9.904], [9.777, 0.232, 5.748], [9.913, 6.078, 12.405], [1.121, 2.605, 8.526], [9.118, 0.37, 12.02], [4.651, 5.591, 5.209], [5.046, 5.304, 8.363], [5.757, 1.38, 6.524], [9.141, 9.032, 9.635], [10.267, 6.33, 7.564], [7.758, 1.039, 12.583], [6.161, 8.542, 7.866], [0.676, 4.146, 8.369], [5.556, 9.142, 17.38], [8.3, 8.687, 6.197], [2.06, 7.514, 8.35], [2.782, 2.344, 6.133], [3.673, 10.336, 11.881], [6.246, 7.569, 5.423], [6.214, 5.723, 7.331], [1.323, 6.102, 10.53], [0.029, 8.269, 10.043], [0.028, 5.319, 11.126], [2.756, 3.814, 5.445], [6.211, 10.37, 6.05], [6.681, 2.294, 10.599], [10.495, 1.789, 7.684], [9.468, 9.701, 8.203], [2.093, 6.323, 6.04], [4.251, 1.66, 5.911], [5.332, 8.881, 10.432], [1.186, 2.013, 9.996], [7.804, 8.06, 9.723], [6.706, 8.83, 6.369], [8.045, 3.649, 6.065], [4.019, 8.849, 11.403], [5.117, 1.835, 12.671], [3.29, 5.213, 6.028], [2.715, 9.504, 17.561], [10.354, 1.399, 12.162], [5.28, 6.569, 9.407], [3.82, 1.423, 11.777], [5.386, 3.972, 9.184], [1.169, 7.14, 14.118], [-0.46, 2.286, 20.241], [1.117, 7.121, 7.078], [6.648, 2.138, 12.217], [1.428, 1.684, 5.484], [7.371, 4.934, 5.237], [9.78, 4.975, 8.33], [0.998, 2.357, 11.562], [6.162, 5.963, 5.726], [6.855, 2.518, 6.088], [9.676, 9.382, 6.632], [8.59, 4.231, 7.505], [10.389, 1.69, 6.052], [6.18, 7.968, 9.377], [3.717, 4.89, 7.558], [0.492, 8.458, 6.387], [-0.295, 6.413, 13.961], [9.424, 5.201, 9.907], [5.476, 2.401, 9.495], [8.921, 9.108, 14.338], [2.74, 9.568, 25.023], [9.897, 4.378, 19.722], [1.583, 4.075, 19.835], [0.422, 7.936, 16.755], [0.991, 3.167, 24.593], [0.992, 8.416, 24.59], [9.217, 4.329, 16.438], [6.243, 7.127, 24.959], [1.05, 1.289, 16.553], [2.74, 5.752, 23.492], [4.492, 8.415, 24.591], [5.832, 4.101, 18.54], [9.396, 9.541, 12.866], [5.162, 5.334, 13.87], [6.092, 5.806, 21.314], [9.745, 0.502, 23.492], [9.343, 10.622, 21.311], [0.512, 8.656, 20.208], [9.739, 4.317, 25.016], [4.49, 9.882, 23.203], [0.664, 10.793, 20.271], [3.917, 7.791, 17.922], [4.519, 7.047, 20.838], [8.137, 1.956, 20.858], [9.593, 0.82, 16.789], [5.901, 8.639, 21.422], [9.742, 7.128, 24.959], [2.743, 1.877, 24.965], [0.992, 4.631, 23.201], [4.563, 10.401, 20.792], [9.781, 8.087, 18.487], [7.994, 9.886, 23.199], [0.994, 1.905, 23.011], [7.995, 7.157, 23.005], [7.991, 3.165, 24.586], [9.742, 9.569, 25.017], [7.001, 5.611, 19.543], [6.239, 4.316, 25.012], [4.488, 1.903, 23.005], [6.243, 1.876, 24.956], [7.78, 8.853, 21.239], [1.209, 6.78, 20.616], [4.491, 7.154, 23.007], [8.819, 2.505, 16.099], [4.49, 3.166, 24.586], [7.991, 4.634, 23.198], [7.997, 1.906, 23.003], [9.741, 5.751, 23.491], [0.994, 7.153, 23.007], [6.242, 0.5, 23.49], [6.48, 0.646, 21.378], [2.742, 4.318, 25.018], [-0.358, 5.595, 21.295], [6.24, 5.751, 23.49], [2.742, 0.5, 23.496], [8.327, 7.361, 19.946], [7.475, 10.6, 16.839], [-0.415, 10.231, 18.495], [2.775, 6.849, 19.18], [2.618, 10.775, 21.269], [0.994, 9.88, 23.199], [7.993, 8.418, 24.587], [1.805, 1.499, 19.051], [2.741, 7.126, 24.962], [9.742, 1.876, 24.962], [4.489, 4.632, 23.196], [0.149, 6.331, 18.929], [6.242, 9.567, 25.016], [0.186, 3.61, 17.773], [9.755, 9.999, 15.39], [7.48, 5.03, 15.381], [7.453, 9.635, 19.372], [9.141, 7.515, 14.465], [7.046, 3.442, 13.128], [5.106, 0.719, 19.018], [3.014, 7.318, 16.1], [7.359, 9.411, 14.654], [3.79, 1.027, 16.049], [-0.305, 5.138, 14.939], [6.692, 10.814, 18.434], [4.275, 7.95, 12.741], [8.014, 3.918, 20.491], [1.628, 8.046, 15.55], [5.491, 6.81, 19.005], [5.775, 7.638, 15.319], [4.025, 8.818, 19.843], [6.842, 8.805, 16.28], [2.879, 6.04, 21.466], [2.441, 2.123, 12.268], [8.071, 8.007, 17.104], [3.208, 3.455, 17.654], [2.455, 10.728, 16.372], [1.735, 3.094, 18.502], [5.493, 3.291, 15.718], [5.503, 7.1, 13.679], [4.807, 4.097, 17.23], [6.312, 4.224, 14.526], [8.506, 5.046, 18.202], [7.642, 1.669, 18.865], [2.044, 9.635, 14.976]]}, "run_times": ["melt and quench of 2 cells with the learned potential PET-MAD, 64 runs (172 atoms): 2,081 to 5,936 s each on 4 vCPUs (AMD EPYC, Intel Xeon).", "r²SCAN relaxation, 128 runs (172 atoms): 104 to 733 s each on 16 vCPUs (AMD EPYC, Intel Xeon).", "HSE06 single point, 4 runs (172 atoms): 557 to 805 s each on 16 vCPUs (AMD EPYC)."]}